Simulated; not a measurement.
{"property": "capture of carriers at a defect's level", "host": "cubic BN", "formula": "BN", "space_group": "F-43m", "defect": "Zn on a site of B", "symbol": "Zn_B", "level": "(+1/0)", "series": ["Capture at the levels of Zn_B in cubic BN", "Capture at the (+1/0) level of Zn_B in cubic BN, alone and with a neighbouring defect", "Capture at the (+1/0) level of defects on a site of B in cubic BN", "Capture at the (+1/0) level of Zn on a cation's site, in several hosts"], "method": "Every value is calculated by DFT, and not measured, in our plane-wave PAW DFT code. Each is under its method's name: the screened hybrid HSE06; DD-r²SCAN, which is r²SCAN with a share of 1/ε∞ = 0.224 of unscreened exact exchange; the middle-range hybrid HISS; or plain r²SCAN, whose gap is too narrow. The cell has 216 sites, on r²SCAN's lattice, with one mean-value k-point and smooth cutoffs centred on 480 eV (HSE06 and HISS) and 510 eV (DD-r²SCAN and r²SCAN). Each charge's start came from a search of many sites, shapes and spins in r²SCAN and HSE06. HSE06 relaxed those starts. To find two states that a downhill path joins, one charge's structure is then given the other charge and relaxed. Each method relaxed both states at those spins, and followed each along the line through the minima, with closed shells kept unpolarised. Lower electronic states were searched for at both minima's structures, and not at the other points. The points take a looser SCF tolerance than the default, which moved a test's energy by under 0.2 meV. Where the carrier leaves its orbital on the defect, the difference of the two curves is extended as a straight line. Levels have Kumagai and Oba's correction (Phys. Rev. B 89, 195205), and count from that method's own band edges. The ions beyond the cell are added, as a second vibration that a point charge displaces, to the relaxation energies, Huang–Rhys factors, light, barriers and cross-sections. Cross-sections follow Alkauskas, Yan and Van de Walle (Phys. Rev. B 90, 075202), on each method's anharmonic curves. All take HSE06's electron–phonon coupling with the bands within 26 meV of the edge, uncorrected for the cell's charge, and a point charge's Sommerfeld factor at HSE06's harmonic mean mass. That analysis is by our own code. There is no spin–orbit coupling, dispersion term, vibrational entropy or narrowing of the gap by vibrations.", "lab_check": {"result": "This kind missed most of the marks that were set before it was compared with measurements. Only its levels passed. The figures are HSE06's, mostly for Si, Ge and GaN, and no gate oxide or silicon nitride was checked.", "levels": "Passed in HSE06 and DD-r²SCAN, and missed in the other two. 55 of 57 were found, and missed by 0.13 eV on average (10% of the gap), and by up to 0.67. DD-r²SCAN's missed by 0.13, HISS's by 0.18 and r²SCAN's by 0.28. Differences within a host missed by 0.14 eV, which is 90% of their mean size, though those over 0.2 eV had the right sign in 93% of pairs. The only three in oxides (Ga₂O₃ and ZnO) were all about 0.4 eV too shallow (34 to 71% of their depth). HSE06's gaps of GaN and AlN are 8% too narrow, and the other hybrids' 5 to 16% too wide. Oxides' gaps may be further off.", "relaxation_energies": "Missed. 20 were too large by 0.17 eV on average (53% of the measured mean), as an offset and not a factor, and the other hybrids' were larger still. In GaN about 0.07 eV of that comes from how the measured ones are defined. Changes within a host were good to 28%, and those over 0.1 eV had the right sign in 96% of pairs. Ten phonon energies were 37% too low, largely as they leave out the ions beyond the cell.", "light": "Missed. All 16 energies were too low, by 0.45 eV on average (17%; DD-r²SCAN's missed by 12% and HISS's by 11%) and by up to 1.3 in ZnO, though changes over 0.2 eV within a host all had the right sign. Ten widths in GaN were within 11% on average, but their order was unreliable.", "cross_sections": "Missed badly. 30 of 44 got a value. The 16 that release under three times their relaxation energy were off by a median factor of 10, and by up to 10⁵. The other 14 were off by a median factor of about 6,000, and by up to 10¹⁰ or more, nearly all too low, as were all 7 at attractive centres.", "barriers": "Missed. The cross-sections' own had a value for only 11, which missed by 0.02 eV on average, or as much as their size. Of the 16 classical barriers on the curves, 8 were under 0.1 eV, and the rest were 0.12 to 2.3 eV. So a high barrier or a small cross-section here doesn't show that the real capture is slow."}, "known_error": "A random sample, of 69 levels of 25 defects, was repeated in HSE06 in a cell about twice as large, at one k-point. In gaps over 2 eV the levels moved by 0.3% of the gap on average, the relaxation energies by 1.5% of their mean and the barriers by 5% of theirs. In narrower gaps those were 1.3%, 7% and 27%, the last mostly in a few cases. Cross-sections typically moved under twofold, but at worst by over 10⁵ (in Ge). By the later, fuller set of those repeats, about one in nine distances between the minima, and one in seven Huang–Rhys factors, moved by 10% or more. Searching 26 crossings in all coordinates changed their barriers by about 20% of their mean, and lowered 5 by over 0.1 eV. In a small cell, VASP's HSE06 repeated 172 sums of the two relaxation energies to 0.3% of their mean in the wider gaps, and to 0.5% in the narrower. In one more it ended in another electronic state, and was 55% higher. A barrier that rests on an extended curve is rough. Searching 47 defects again, with three times the random moves, found a state that was over 0.1 eV lower at 5 of their 154 stable charges (3%), all in oxides.", "definitions": "Q is the mass-weighted distance along the straight line from the higher charge's minimum (x = 0) to the lower's (x = 1). A charge's relaxation energy is its energy at the other's structure above its own minimum. Its phonon energy is from the cell's curvature along Q about that minimum, and its Huang–Rhys factor counts the phonons in its relaxation. A barrier on the curves is the least classical energy at which the two states meet, with the carrier at its band's edge. Tunnelling or a crossing off the line can make a real activation energy far lower, and a repulsive centre's field adds to it. Marcus's is (released − λ)²/4λ, for the mean relaxation energy λ, where the two are within twofold. A capture is inverted if it releases more than the final charge's relaxation energy. Light's energies are vertical ones, between the level and that band's edge. They're given where they lie in the gap and both charges keep the carrier on the defect, and don't show that it glows. A width is at half height, for a Gaussian. It takes one vibration along the line for all those in the cell, and so is narrower than they would give wherever soft and stiff ones both take part. A cross-section is for direct capture by many phonons alone, into one final structure, and is the coefficient over √(3kT/m), with the density-of-states mass. It leaves out capture through excited or hydrogen-like states, other vibrations, Auger capture and light, so a real one can be far larger. The carrier is taken to be in its band, though many oxides trap holes by themselves. A host's atom between the sites, with an empty site beside it, has sometimes just swung aside by about 1 Å, with its bonds whole. A small v is a vacancy.", "notes_with_values_in_HSE06_unless_they_name_another_method": ["Some of these results are doubtful; see the notes after them."], "band_gap_eV": {"HSE06": 5.79, "DD-r²SCAN": 6.68, "HISS": 6.65, "r²SCAN": 5.0}, "level_above_valence_band_eV": {"HSE06": 0.15, "DD-r²SCAN": 0.45, "HISS": 0.25, "r²SCAN": -0.02}, "distance_between_the_minima_u½Å": {"HSE06": 0.5, "DD-r²SCAN": 0.55, "HISS": 0.63, "r²SCAN": 0.33}, "longest_move_of_an_atom_Å": {"HSE06": 0.04, "DD-r²SCAN": 0.04, "HISS": 0.05, "r²SCAN": 0.03}, "part_of_each_relaxation_energy_from_ions_beyond_the_cell_eV": 0.15, "states": [{"charge": 1, "net_spin_μB": 2, "structure_in_HSE06": "One Zn lies on a 4-fold site of B, with 4 N at 1.78 to 1.84 Å.", "relaxation_energy_eV": {"HSE06": 0.3, "DD-r²SCAN": 0.34, "HISS": 0.38, "r²SCAN": 0.23}, "phonon_energy_meV": {"HSE06": 72, "DD-r²SCAN": 71, "HISS": 67, "r²SCAN": 77}, "Huang_Rhys_factor": {"HSE06": 3.1, "DD-r²SCAN": 3.5, "HISS": 4.4, "r²SCAN": 1.9}}, {"charge": 0, "net_spin_μB": 1, "structure_in_HSE06": "One Zn lies on a 4-fold site of B, with 4 N at 1.80 to 1.87 Å.", "relaxation_energy_eV": {"HSE06": 0.34, "DD-r²SCAN": 0.4, "HISS": 0.47, "r²SCAN": 0.23}, "phonon_energy_meV": {"HSE06": 82, "DD-r²SCAN": 85, "HISS": 84, "r²SCAN": 84}, "Huang_Rhys_factor": {"HSE06": 3.3, "DD-r²SCAN": 3.8, "HISS": 4.7, "r²SCAN": 1.9}}], "electron_capture": {"reaction": "Zn_B(+1) + e⁻ → Zn_B(0)", "centre": "attractive", "energy_released_eV": {"HSE06": 5.64, "DD-r²SCAN": 6.23, "HISS": 6.4, "r²SCAN": 5.01}, "barrier_rests_on_an_extended_curve_in": "HSE06, DD-r²SCAN, HISS and r²SCAN", "barrier_on_the_curves_eV": {"HSE06": "over 2.5", "DD-r²SCAN": "over 2.5", "HISS": "over 2.5", "r²SCAN": "over 2.5"}, "Marcus's_barrier_eV": {"HSE06": "over 2.5", "DD-r²SCAN": "over 2.5", "HISS": "over 2.5", "r²SCAN": "over 2.5"}, "emitted_light_eV": {"HSE06": 5.29, "DD-r²SCAN": 5.83, "HISS": 5.93, "r²SCAN": 4.79}, "its_width_at_0_K_eV": {"HSE06": 0.47, "DD-r²SCAN": 0.51, "HISS": 0.55}, "absorbed_light_that_frees_the_carrier_eV": {"DD-r²SCAN": 6.57}, "doubts_on_the_cross_section": "In HSE06 the capture releases over three times its relaxation energy, where one vibration gives far too little, and other routes usually take over. An attractive centre often captures much faster through its hydrogen-like states.", "direct_multiphonon_cross_section_at_300_K_cm²": {"HSE06": "under 1e-24", "DD-r²SCAN": "under 1e-24", "HISS": "under 1e-24", "r²SCAN": "under 1e-24"}, "in_HSE06": {"coupling_eV_per_u½Å": 0.013, "coupling_taken_at": "Zn_B(0)", "Sommerfeld_factor_at_300_K": 14.0}}, "hole_capture": {"reaction": "Zn_B(0) + h⁺ → Zn_B(+1)", "centre": "neutral", "energy_released_eV": {"HSE06": 0.15, "DD-r²SCAN": 0.45, "HISS": 0.25, "r²SCAN": -0.02}, "barrier_rests_on_an_extended_curve_in": "DD-r²SCAN", "barrier_on_the_curves_eV": {"HSE06": 0.02, "DD-r²SCAN": 0.01, "HISS": 0.01, "r²SCAN": 0.07}, "Marcus's_barrier_eV": {"HSE06": 0.02, "DD-r²SCAN": 0.0, "HISS": 0.02, "r²SCAN": 0.07}, "emitted_light_eV": {"DD-r²SCAN": 0.11}, "absorbed_light_that_frees_the_carrier_eV": {"HSE06": 0.49, "DD-r²SCAN": 0.85, "HISS": 0.72, "r²SCAN": 0.21}, "direct_multiphonon_cross_section_at_300_K_cm²": {"HSE06": 1.2e-14, "DD-r²SCAN": 1.9e-14, "HISS": 1.9e-14, "r²SCAN": 1.4e-15}, "its_range_among_the_hybrids_in_decades": 0.2, "in_HSE06": {"coupling_eV_per_u½Å": 0.17, "coupling_taken_at": "Zn_B(+1)", "Sommerfeld_factor_at_300_K": 1.0, "coefficient_at_300_K_cm³_per_s": 1.4e-07, "cross_section_cm²": {"150 K": 1.7e-14, "450 K": 9.3e-15}, "its_activation_energy_near_300_K_eV": -0.01}}, "agreement_between_methods": {"the_level_lies": {"in the gap's lower half": "HSE06, DD-r²SCAN and HISS", "outside the gap": "r²SCAN"}, "the_lower_barrier_on_the_curves_is": {"the hole's": "HSE06, DD-r²SCAN, HISS and r²SCAN"}, "the_electron's_capture_is": {"inverted": "HSE06, DD-r²SCAN, HISS and r²SCAN"}, "the_hole's_capture_is": {"not inverted": "HSE06, HISS and r²SCAN", "inverted": "DD-r²SCAN"}, "range_of_λ_among_the_hybrids_as_percent_of_its_mean": 28}, "atoms_in_HSE06": {"orbital_that_takes_the_carrier": "By Löwdin's projections at x = 0.5 and one k-point, which can make like atoms differ, it has 22% on N3 (mostly p), 22% on N4 (mostly p) and 6% on Zn1 (mostly d), and 16% on the half of the atoms that is furthest from the defect.", "bonds_and_near_distances_that_change_most_Å_from_+1_to_0": ["B1–N3 1.541 → 1.505", "B2–N4 1.541 → 1.505", "N3–Zn1 1.838 → 1.805", "N4–Zn1 1.838 → 1.805", "N2–Zn1 1.837 → 1.866", "N5–B4 1.558 → 1.538"], "columns": "atom | place at x = 0, in Å from the defect's middle | move to x = 1, in Å | moments at x = 0 and 1, in μB | Bader charges likewise", "nearest_atoms": ["Zn1 | 0.00 0.00 0.00 | 0.00 0.00 -0.04 | 0.20 0.12 | 1.20 1.18", "N1 | -1.03 -1.03 1.03 | 0.01 0.01 0.01 | 0.02 0.02 | -2.13 -2.15", "N2 | 1.08 1.08 1.01 | 0.00 0.00 0.02 | 0.28 0.35 | -1.92 -1.86", "N3 | 1.08 -1.02 -1.08 | 0.01 0.00 0.03 | 0.28 0.05 | -1.91 -2.12", "N4 | -1.02 1.08 -1.08 | 0.00 0.01 0.03 | 0.28 0.05 | -1.91 -2.12", "B1 | 1.86 -1.82 -0.02 | 0.01 -0.01 -0.03 | 0.01 0.00 | 2.23 2.25", "B2 | -1.82 1.86 -0.02 | -0.01 0.01 -0.03 | 0.01 0.00 | 2.24 2.25", "B3 | 0.02 -1.82 -1.86 | 0.03 0.01 0.01 | 0.01 0.01 | 2.24 2.24", "N5 | 2.75 -2.71 -0.93 | 0.01 -0.01 0.01 | 0.05 0.00 | -2.19 -2.24", "B4 | 3.64 -3.60 -0.02 | 0.00 0.00 -0.01 | 0.01 0.00 | 2.24 2.24"]}, "curves_in_HSE06": {"columns": "x | Q in u½Å | the cell's energy in eV above its own minimum, of Zn_B(+1) | of Zn_B(0). Brackets mark a point that the curve leaves out, as one charge's electrons are changing their state there or before it, and a dash one that wasn't obtained.", "points": ["-4.03 | -2.00 | 2.602 | –", "-2.98 | -1.48 | 1.406 | –", "-1.97 | -0.98 | 0.605 | –", "-0.95 | -0.47 | 0.140 | (0.416)", "0.00 | 0.00 | 0.000 | 0.191", "0.25 | 0.12 | 0.010 | 0.109", "0.50 | 0.25 | 0.038 | 0.049", "0.75 | 0.37 | 0.086 | 0.012", "1.00 | 0.50 | 0.153 | 0.000", "1.84 | 0.92 | (0.502) | 0.147", "2.69 | 1.34 | (1.000) | 0.608", "3.55 | 1.77 | – | 1.404", "4.45 | 2.21 | – | 2.602"]}, "host_crystal": {"primitive_cell_Å": ["1.8049 -1.8049 0.0000", "-1.8049 0.0000 -1.8049", "1.8049 1.8049 0.0000"], "supercell_matrix": [[-3, 0, 3], [-3, 0, -3], [-3, -6, -3]], "nearest_image_Å": 10.8, "means_over_directions_in_r²SCAN": {"optical_permittivity": 4.46, "static_permittivity": 6.93, "mean_longitudinal_optical_phonon_meV": 161}, "masses_of_one_band_and_valley_in_HSE06": {"electron": {"density_of_states": 0.41, "harmonic_mean": 0.37}, "hole": {"density_of_states": 1.0, "harmonic_mean": 0.49}}}, "notes_on_the_results": {"notes_with_values_in_HSE06_unless_they_name_another_method": ["In r²SCAN the level lies outside the gap, so one of the two charges would give up its carrier to a band.", "In r²SCAN the carrier changes its orbital on the defect between the minima. The curves keep to one orbital, so barriers beyond that change are less sure.", "In r²SCAN part of the carrier's orbital lies far from the defect's middle, so its values may depend on the cell's size."]}, "run_times": ["HSE06 relaxation and search for lower electronic states in our DFT code, 3 runs (216 atoms): 27 to 32 s each on one H100.", "HSE06 in our DFT code: both charges' relaxations, the points of both curves, and the searches for lower electronic states (216 atoms): 310 s on one H100.", "HSE06 relaxation of the perfect supercell, and band edges in the primitive cell, in our DFT code (216 atoms): 10 s on one H100.", "HSE06 electron–phonon couplings with the band edges in our DFT code (216 atoms): 101 s on one H100.", "DD-r²SCAN in our DFT code: both charges' relaxations, the points of both curves, and the searches for lower electronic states (216 atoms): 218 s on one H100.", "DD-r²SCAN relaxation of the perfect supercell, and band edges in the primitive cell, in our DFT code (216 atoms): 12 s on one H100.", "HISS in our DFT code: both charges' relaxations, the points of both curves, and the searches for lower electronic states (216 atoms): 209 s on one H100.", "HISS relaxation of the perfect supercell, and band edges in the primitive cell, in our DFT code (216 atoms): 22 s on one H100.", "r²SCAN in our DFT code: both charges' relaxations, the points of both curves, and the searches for lower electronic states (216 atoms): 534 s on 32 vCPUs (AMD EPYC 9755).", "r²SCAN relaxation of the perfect supercell, and band edges in the primitive cell, in our DFT code (216 atoms): 12 s on 32 vCPUs (AMD EPYC 9755)."]}